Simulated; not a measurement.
{"formula": "Ca3Ag2Au9", "space_group": "Immm", "property": "relaxed structure and formation energy", "method": {"name": "r²SCAN", "program": "dft", "known_error": "On alloys and other crystals with few anions or none in our tests, it missed measured formation enthalpies by 0.05 eV per atom and volumes by 1.5% on average. Its competing phases and elements may have used any of our builds. Put on one zero, their energies agreed within 0.13 meV per atom in nine of ten, but about one magnetic run in fifty ended in another state."}, "notes": ["A learned potential took the relaxation's first steps, and DFT finished it. No distortion of lower symmetry was looked for, except any that an order of spins or orbitals brings, so the crystal may be unstable against one.", "The values with spin–orbit coupling rest on a further run, with no atom moved. All the others leave it out.", "The hull is built from a list of measured and predicted phases of these elements, in the same method. Most of those were relaxed by a learned potential and then loosely by DFT, which in a few left the potential's cell as it was.", "In our tests the cohesive energies of 22 transition metals missed by 0.4 eV per atom on average, and a compound carries its elements' errors in proportion.", "The states at the Fermi level are averaged over about 0.1 eV.", "A label such as Ca1 counts that element's sites, in the structure's order.", "The formation energy is relative to fcc Ca, fcc Ag and fcc Au.", "Our list of phases has no other structure of this formula, so none was compared."], "values": {"formation_energy_eV_per_atom": -0.499, "energy_above_hull_meV_per_atom": 34, "cohesive_energy_eV_per_atom": 3.56, "band_gap_eV": 0.0, "states_at_fermi_level_per_eV_per_atom": 0.25, "unenhanced_sommerfeld_coefficient_mJ_per_K2_per_mol_of_atoms": 0.58, "density_g_per_cm3": 11.82, "volume_Å3_per_atom": 21.15, "magnetic_order": "none", "formation_energy_with_spin_orbit_eV_per_atom": -0.5, "band_gap_with_spin_orbit_eV": 0.0, "states_at_fermi_level_with_spin_orbit_per_eV_per_atom": 0.26, "dimensions_of_bonding": 3, "is_polar": false, "nearest_neighbours_Å": {"Au–Au": 2.66, "Ag–Au": 2.85, "Ca–Au": 3.14}, "neighbours": {"Ca1": "12 Au (4 at 3.26 and 8 at 3.39 Å) and 2 Ca at 3.87 Å", "Ca2": "14 Au at 3.14 to 3.69 Å, 2 Ag at 3.23 Å and 1 Ca at 3.87 Å", "Ag": "8 Au (6 at 2.85 and 2 at 2.88 Å) and 2 Ca at 3.23 Å", "Au1": "4 Au at 2.76 Å, 4 Ag at 2.88 Å and 4 Ca at 3.52 Å", "Au2": "4 Au (2 at 2.73, 1 at 2.76 and 1 at 2.88 Å), 2 Ag at 2.85 Å and 4 Ca (1 at 3.26, 2 at 3.31 and 1 at 3.55 Å) [1 more Au at 3.36 Å]", "Au3": "4 Au (1 at 2.66, 2 at 2.73 and 1 at 2.88 Å), 1 Ag at 2.85 Å and 5 Ca (2 at 3.14, 2 at 3.39 and 1 at 3.69 Å)"}, "shortest_distances_of_other_pairs_Å": {"Ag–Ag": 3.55}, "lowest_mixture_of_other_formulas": [{"formula": "Ca2Au7", "space_group": "Cmcm", "share_of_atoms": 0.5, "formation_energy_eV_per_atom": -0.571, "structure_is_by_analogy": true}, {"formula": "CaAu2", "space_group": "Imma", "share_of_atoms": 0.309, "formation_energy_eV_per_atom": -0.763, "structure_is_from": "the Materials Project"}, {"formula": "Ag3Au", "space_group": "Pm-3m", "share_of_atoms": 0.191, "formation_energy_eV_per_atom": -0.059, "structure_is_from": "the Materials Project"}], "energy_above_that_mixture_meV_per_atom": 34}, "structure": {"cell": {"a": 4.523, "b": 9.964, "c": 13.141}, "sites": [["Ca", "2a", 0, 0, 0], ["Ca", "4i", 0, 0, 0.2943], ["Ag", "4h", 0, 0.1783, 0.5], ["Au", "2d", 0.5, 0, 0.5], ["Au", "8l", 0, 0.2807, 0.1279], ["Au", "8l", 0, 0.3663, 0.337]], "relaxed_in": "r²SCAN", "before_relaxation": {"source": "a calculated one from the Alexandria database", "space_group": "Immm", "cell": {"a": 4.679, "b": 9.773, "c": 13.356}, "sites": [["Ca", "2a", 0, 0, 0], ["Ca", "4i", 0, 0, 0.293], ["Ag", "4h", 0, 0.1741, 0.5], ["Au", "2d", 0.5, 0, 0.5], ["Au", "8l", 0, 0.2754, 0.1257], ["Au", "8l", 0, 0.362, 0.3338]]}}, "notes_on_the_results": {"notes": ["No lower state came from starting with parallel spins."]}, "run_times": {"relaxation_and_ground_state": ["The learned potential PET-MAD, first guess at the structure, which DFT may not use (14 atoms): 13 s on 4 vCPUs (Intel Xeon).", "r²SCAN single point, 2 runs (14 atoms): 14 s (135 k-points, light settings) and 17 s (45 k-points, spin-polarised) on 4 vCPUs (AMD EPYC).", "r²SCAN single point, 3 runs (14 atoms): from 9 s (135 k-points, spin-polarised, light settings) to 15 s (288 k-points) on 16 vCPUs (AMD EPYC), summing to 33 s.", "r²SCAN relaxation (14 atoms, 135 k-points, 5 steps): 13 s on 16 vCPUs (AMD EPYC).", "r²SCAN single point with band energies (14 atoms, 160 k-points, bands at 148 k-points): 26 s on 16 vCPUs (AMD EPYC).", "r²SCAN single point with density of states (14 atoms, 81 k-points, 648-point k-mesh for the density of states): 18 s on 16 vCPUs (AMD EPYC).", "r²SCAN+SOC single point with density of states (14 atoms, 81 k-points, 648-point k-mesh for the density of states): 45 s on 16 vCPUs (AMD EPYC).", "Together these used 39 vCPU-minutes."]}}